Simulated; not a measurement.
{"formula": "K3UO4", "space_group": "P2/c", "property": "band gap", "method": {"name": "HSE06, without phonons or spin–orbit coupling", "program": "dft", "known_error": "We have no test on such magnets, and in our tests on four magnetic dioxides of actinides HSE06 missed the measured gap by 0.3 eV on average."}, "notes": ["Spin–orbit coupling, which is left out, splits a partly filled f shell, and may change this gap markedly.", "Coordinates of k are in the reciprocal axes of the conventional cell.", "The remaining notes are on the crystal's structure and ground state.", "The ground state's moments on uranium are the spins alone, without the orbital moments that spin–orbit coupling brings. The real moments on uranium, and their order, may be quite different, or they may vanish.", "r²SCAN+U can choose the wrong magnetic order, or give one to a crystal that really has none."], "caution": "The crystal's structure or ground state is in some doubt; see the notes after the results.", "values": {"band_gap_eV": 3.71, "gap_type": "indirect, but nearly direct", "valence_top_at": "zone-boundary point k = (0, 0.5, 0.5)", "conduction_bottom_at": "zone-boundary point k = (0.5, 0, 0)", "least_direct_gap_eV": 3.72, "least_direct_gap_at": "zone-boundary point k = (0.5, 0, 0)", "band_gap_with_spin_orbit_eV": null, "sizes_of_the_largest_moments_within_atomic_spheres_μB": {"U": 0.86}}, "structure": {"cell": {"a": 6.566, "b": 7.454, "c": 6.217, "beta": 109.37}, "sites": [["K", "2e", 0, 0.1215, 0.25], ["K", "2e", 0, 0.6229, 0.25], ["K", "2f", 0.5, 0.3855, 0.25], ["U", "2f", 0.5, 0.8807, 0.25], ["O", "4g", 0.2913, 0.3128, 0.5605], ["O", "4g", 0.3185, 0.0898, 0.0052]], "relaxed_in": "r²SCAN+U (U = 1 eV on uranium)", "starting_structure": "a guess, made by putting other elements into another crystal's structure, and relaxing or resizing it with learned potentials"}, "ground_state": {"method": "r²SCAN+U", "program": "dft", "energy_above_hull_meV_per_atom": 0, "band_gap_eV": 2.36, "band_gap_with_spin_orbit_eV": 2.14, "magnetic_order": "antiferromagnetic"}, "notes_on_the_results": {"notes": ["HSE06 with spin–orbit coupling isn't set up here for magnets. The change that the coupling makes in r²SCAN+U would leave a gap of 3.49 eV, but what it does to this partly filled shell there needn't hold in HSE06.", "The remaining notes are on the crystal's structure and ground state.", "Learned potentials relaxed some other structures of this formula and put them higher, and DFT didn't calculate them, so one may still be lower."]}, "run_times": {"this_property": ["HSE06 single point with band energies, 2 runs (16 atoms, 36 k-points, bands at 6 k-points, spin-polarised): 4.0 to 7.8 min each on 16 vCPUs.", "PBEsol+U single point, 2 runs (16 atoms, 8 k-points, spin-polarised): 19 to 24 s each on 4 vCPUs (Intel Xeon).", "PBEsol+U search for the lowest filling of the orbitals (16 atoms, 8 k-points, spin-polarised, light settings): 21 s on 4 vCPUs (Intel Xeon).", "Together these used 3.2 vCPU-hours."]}}